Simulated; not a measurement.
{"formula": "Sr2MgRhO6", "space_group": "I4/m", "property": "orbital make-up of the electronic states", "method": {"name": "r²SCAN, with Löwdin's projections of the states", "program": "our DFT code", "known_error": "In our tests on 61 crystals, our DFT code and VASP agreed within 0.05 eV on a centre and 1 point on a share nine times in ten, but another choice of orbitals often changes a share by 10 to 60% of itself, and typically moves a centre by 0.1 eV, or by 0.3 for an early metal's d and 0.7 for a metal's p."}, "notes": ["Our DFT code projects the states on free atoms' orbitals, made orthogonal by Löwdin's method, and our own script averages over energy, so counts and shares are approximate.", "A shell's centre is the mean energy of the middle 80% of its filled states, over all its element's atoms, and its marks are the means around their 10% and 90% points. Its count includes its share of the bonds, so a formally empty shell has one too.", "What a shell has below the lowest energy that is counted, as in the 2s bands of N, O and F, is left out, so its count can be short.", "Energies are from the valence-band top, and states are counted down to −12 eV. A shell may have gaps between its marks, so its centre is a mean and needn't be a level. Weight in a distant band can pull a mark far out, and the centre too.", "The shares of the highest filled and the lowest empty state are means over any states that are degenerate with them. Those within 0.3 eV can differ, since a flatter band nearby can outweigh that state.", "The rest of the states lies in shells that aren't named, such as most elements' outer s, or in no orbital, as between the atoms. Most metals' empty p shells aren't projected on, so their neighbours' counts and shares take in part of that weight.", "The empty d shell of Sr is projected on for the shares, and not for the counts.", "The d shell of Sr is wide enough to take in part of the neighbours' states, so its weight in the filled states can be too high.", "The remaining notes are on the crystal's structure and ground state.", "r²SCAN can choose the wrong magnetic order, or give one to a crystal that really has none."], "caution": "The crystal's structure or ground state is in some doubt; see the notes after the results.", "values": {"filled_shells": {"Rh 4d": {"electrons_per_atom": 6.4, "centre_eV": -4.92, "lower_mark_eV": -6.1, "upper_mark_eV": -0.8}, "O 2p": {"electrons_per_atom": 5.1, "centre_eV": -2.11, "lower_mark_eV": -5.2, "upper_mark_eV": -0.4}}, "shares_within_0.3_eV_of_the_valence_band_top_percent": {"O 2p": 85, "Rh 4d": 11, "Sr 4d": 2, "the rest": 2}, "shares_within_0.3_eV_of_the_conduction_band_bottom_percent": {"Rh 4d": 46, "O 2p": 46, "Sr 4d": 4, "the rest": 3}, "shares_of_the_highest_filled_state_percent": {"O 2p": 95, "Sr 4d": 3, "the rest": 2}, "shares_of_the_lowest_empty_state_percent": {"Rh 4d": 52, "O 2p": 38, "Sr 4d": 6, "the rest": 4}}, "structure": {"cell": {"a": 5.534, "c": 7.922}, "sites": [["Sr", "4d", 0, 0.5, 0.25], ["Mg", "2a", 0, 0, 0], ["Rh", "2b", 0, 0, 0.5], ["O", "4e", 0, 0, 0.2576], ["O", "8h", 0.2241, 0.2914, 0]], "relaxed_in": "r²SCAN", "starting_structure": "a calculated one from the Alexandria database"}, "ground_state": {"method": "r²SCAN", "program": "our DFT code", "energy_above_hull_meV_per_atom": 0, "magnetic_order": "antiferromagnetic"}, "notes_on_the_results": {"notes": ["The remaining notes are on the crystal's structure and ground state.", "Without a U, the gap in r²SCAN of a compound with moments on an open d shell can be several times too narrow.", "The ground state leaves out spin–orbit coupling, which is strong on Rh, and can change or remove the moments, and with them the order and any gap."]}, "run_times": {"this_property": ["Our DFT code, r²SCAN single point with density of states, 2 runs (20 atoms, 144 k-points, 700-point k-mesh for the density of states, spin-polarised): 43 s to 1.8 min each on 16 vCPUs.", "Of these, the runs added for the analysis of the shells (methods run: r²SCAN) used 11 vCPU-minutes.", "Of these, the runs added for the analysis of the band edges (methods run: r²SCAN) used 28 vCPU-minutes.", "A calculation may also rest on runs that weren't added for it."]}}